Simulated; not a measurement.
{"formula": "Y2MgSe4", "space_group": "Fd-3m", "property": "lattice thermal conductivity", "of": {"temperature_K": 300}, "method": {"name": "the phonons' Boltzmann equation with three-phonon, four-phonon and isotope scattering, and wave-like tunnelling between branches, on forces from r²SCAN+rVV10", "program": "The DFT code, phono3py 4.13 and FourPhonon 1.3, with our own scripts for the force constants", "known_error": "In our test of r²SCAN near 300 K on 44 crystals that are bonded in three dimensions, it lay typically 13% above single crystals' measured values and 50% above polycrystals', and one in ten was off by a factor of 2."}, "notes": ["The crystal is taken as perfectly ordered, and any mixing of its elements on one kind of site, as in a solid solution, would usually lower the conductivity, and greatly if their masses differ widely.", "The conductivity is a mean over directions, for the perfect lattice as it is at 0 K, whether or not that survives to this temperature.", "The force constants were fitted to the forces in 44 randomly displaced supercells, with Born charges found by perturbation theory with r²SCAN.", "The strongest bonds set the cubic forces' share, which says little of a loosely held atom.", "The carriers' medians are weighted by the heat that each mode carries, and that of the free path needn't be the product of the other two. These medians follow whichever modes still carry the heat, so more scattering can raise them.", "Branches are counted from the lowest at each wavevector.", "The phonons' mesh has 729 wavevectors, and a listed mode's share of the heat is that of all its equivalent wavevectors together. The modes nearest Γ also stand for the longer waves that the mesh misses, so their shares, and those of the lowest frequencies, depend on the mesh.", "Tunnelling between branches is in the conductivity, and is left out of the shares of the heat and of the medians.", "The grains' walls are taken to scatter every phonon.", "Wavevectors q are in the reciprocal axes of the conventional cell.", "The remaining notes are on the crystal's structure and ground state.", "The gap in r²SCAN+rVV10 is typically 20 to 30% too narrow, by our tests."], "caution": "Some of these results are doubtful; see the notes after them.", "structure": {"origin_choice": 2, "cell": {"a": 11.588}, "sites": [["Y", "16c", 0, 0, 0], ["Mg", "8b", 0.375, 0.375, 0.375], ["Se", "32e", 0.2459, 0.2459, 0.2459]], "relaxed_in": "r²SCAN+rVV10", "starting_structure": "a calculated one from the Materials Project"}, "values": {"conductivity_W_per_m_K": 6.0, "isotopically_pure_conductivity_W_per_m_K": 6.1, "conductivity_in_100_nm_grains_W_per_m_K": 3.0, "frequency_below_which_heat_is_carried_in_100_nm_grains_cm-1": {"50%": 51, "90%": 149}, "percent_of_heat_by_the_lowest_three_branches_in_100_nm_grains": 52, "lattice_thermal_diffusivity_mm2_per_s": 4.2, "isochoric_heat_capacity_MJ_per_m3_K": 1.42, "heat_carriers": {"median_free_path_nm": 92, "median_speed_km_per_s": 2.1, "median_lifetime_ps": 37, "percent_of_heat_capacity_that_carries_half_the_heat": 0.8}, "frequency_below_which_heat_is_carried_cm-1": {"50%": 33, "90%": 95}, "percent_of_heat_by_frequency_cm-1": {"0 to 20": 17, "20 to 40": 41, "40 to 60": 18, "60 to 80": 10, "80 to 100": 5, "100 to 120": 3, "120 to 140": 1, "140 to 160": 2, "over 160": 4}, "percent_of_heat_by_branch": {"1": 22, "2": 29, "3": 22, "4": 3, "5": 2, "6": 8, "7 to 42": 16}, "modes_that_carry_the_most_heat": [{"branch": 3, "at": "q = (1/9, 1/9, 1/9)", "equivalent_wavevectors": 8, "frequency_cm-1": 25, "speed_km_per_s": 4.5, "lifetime_ps": 140, "percent_of_heat": 10.2}, {"branch": 3, "at": "q = (2/9, 0, 0)", "equivalent_wavevectors": 6, "frequency_cm-1": 26, "speed_km_per_s": 4.0, "lifetime_ps": 110, "percent_of_heat": 4.4}, {"branch": 2, "at": "q = (1/9, 1/9, 1/9)", "equivalent_wavevectors": 8, "frequency_cm-1": 11, "speed_km_per_s": 2.0, "lifetime_ps": 280, "percent_of_heat": 3.9}, {"branch": 1, "at": "q = (1/9, 1/9, 1/9)", "equivalent_wavevectors": 8, "frequency_cm-1": 11, "speed_km_per_s": 2.0, "lifetime_ps": 280, "percent_of_heat": 3.9}, {"branch": 1, "at": "q = (2/9, 0, 0)", "equivalent_wavevectors": 6, "frequency_cm-1": 15, "speed_km_per_s": 2.3, "lifetime_ps": 270, "percent_of_heat": 3.8}, {"branch": 2, "at": "q = (2/9, 0, 0)", "equivalent_wavevectors": 6, "frequency_cm-1": 15, "speed_km_per_s": 2.3, "lifetime_ps": 270, "percent_of_heat": 3.8}, {"branch": 1, "at": "q = (1/3, 1/9, 1/9)", "equivalent_wavevectors": 24, "frequency_cm-1": 23, "speed_km_per_s": 2.3, "lifetime_ps": 82, "percent_of_heat": 3.4}, {"branch": 2, "at": "q = (2/9, 2/9, 0)", "equivalent_wavevectors": 12, "frequency_cm-1": 22, "speed_km_per_s": 2.4, "lifetime_ps": 140, "percent_of_heat": 3.3}], "heat_capacity_weighted_anharmonic_linewidth_percent_of_frequency": 1.1, "cubic_forces_at_classical_thermal_displacements_percent_of_harmonic": 20, "four_phonon_percent_of_heat_carrying_phonons_scattering": 10, "tunnelling_percent_of_conductivity": 4}, "ground_state": {"method": "r²SCAN+rVV10", "program": "dft", "energy_above_hull_meV_per_atom": 7, "magnetic_order": "none"}, "notes_on_the_results": {"notes": ["The conductivity would be 11% higher without four-phonon scattering, and 1% lower in the relaxation-time approximation.", "Our own correction for the longest sound waves, which phono3py's mesh samples poorly, gives 14% of the conductivity.", "Tunnelling isn't calculated again for the mean values without four-phonon scattering, with one isotope of each element and in grains, but is held at 0.22 W/(m K).", "By the fitted force constants, the lowest optical mode at Γ is 48 cm⁻¹, with 52% of its kinetic energy on Se and 48% on Y; and the lowest mode of the waves that double the cell, at L, is 37 cm⁻¹, moving the atoms mostly across the wavevector, with 60% of its kinetic energy on Se and 38% on Y. Under 40 cm⁻¹ the fit can be off by tens of cm⁻¹, and can hide a weak instability.", "A separate calculation of its harmonic spectrum, by frozen waves, found no imaginary mode at its own wavevectors."]}, "run_times": {"this_property": ["Drawing of randomly displaced supercells: 1 s on 4 vCPUs (AMD EPYC).", "r²SCAN+rVV10 single point, 48 runs: from 8 s (42 atoms, 4 k-points) to 49 s (70 atoms, 12 k-points) on 16 vCPUs (AMD EPYC), summing to 16 min.", "r²SCAN DFPT permittivity and Born charges with their ground state (14 atoms, 4×4×4 k-mesh, further k-points of its own for the field's response): 11 s on 16 vCPUs (AMD EPYC).", "phono3py and FourPhonon, phonon Boltzmann transport with three-phonon scattering and randomly sampled four-phonon processes, after a fit of force constants to given forces (14 atoms, 729 three-phonon q-points): 82 s on 16 vCPUs (AMD EPYC).", "Together these used 4.7 vCPU-hours."]}}